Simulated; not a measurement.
{"formula": "CuNiSe2", "space_group": "Pc", "property": "Bader charges", "method": {"name": "r²SCAN, with Bader's analysis of the density", "program": "our DFT code", "known_error": "In our tests on over 100 crystals, our DFT code's and VASP's mean charges of an element differed by 0.01 e in the median, and by about 0.3 e at most, in perchlorates, where our DFT code's match a calculation with all the electrons."}, "notes": ["Sites are numbered by element in the order of the structure's list, and are given only where an element's atoms differ by 0.05 e or more.", "A Bader charge is not an oxidation state: in a salt it's usually smaller, and in an alloy it also counts how the atoms share the space.", "Our own script averages the atoms' charges, and gives any maximum of the density on a bond between two like atoms of a non-metal or metalloid to those atoms.", "Electrons between the atoms, as in an electride, count as an atom's unless the density has a maximum there.", "The remaining notes are on the crystal's structure and ground state.", "Without a U, r²SCAN can turn an insulating sulfide or selenide with moments into a metal, as r²SCAN did GaV₄S₈ in our tests, though most such metals had no gap in HSE06 either.", "r²SCAN can give a metal moments that are too large, or that the real one lacks, and can choose the wrong order."], "caution": "The crystal's structure or ground state is in some doubt; see the notes after the results.", "values": {"mean_charges_e": {"Cu": 0.48, "Ni": 0.46, "Se": -0.47}, "charges_of_unlike_sites_e": {"Se1": -0.51, "Se2": -0.44}, "mean_basin_volumes_Å3": {"Cu": 12.2, "Ni": 11.7, "Se": 21.6}}, "structure": {"cell": {"a": 4.058, "b": 5.995, "c": 5.753, "beta": 106.44}, "sites": [["Cu", "2a", 0, 0.0404, 0], ["Ni", "2a", 0.3463, 0.4614, 0.0995], ["Se", "2a", 0.4275, 0.1902, 0.8074], ["Se", "2a", 0.9203, 0.3341, 0.2987]], "relaxed_in": "r²SCAN", "starting_structure": "a calculated one from the Alexandria database"}, "ground_state": {"method": "r²SCAN", "program": "our DFT code", "energy_above_hull_meV_per_atom": 80, "magnetic_order": "ferromagnetic", "kind_of_order_is_decided_in_this_method": false}, "notes_on_the_results": {"notes": ["The remaining notes are on the crystal's structure and ground state.", "Another structure of this formula, one from Alexandria in space group P-1, lies 46 meV per atom below the crystal.", "The magnetic order is undecided, since the lowest states are too close to rank with confidence."]}, "run_times": {"this_property": ["Our DFT code, r²SCAN single point with Bader charges (8 atoms, 720 k-points, spin-polarised): 3.8 min on 16 vCPUs (Intel Xeon)."]}}